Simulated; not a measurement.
{"formula": "Cu2ZnSnSe3S", "space_group": "Cm", "property": "band gap", "method": {"name": "HSE06, without phonons or spin–orbit coupling, but for the values that name the coupling", "program": "dft", "known_error": "In our tests on 80 compounds of Cu or Ag, HSE06 missed the measured gap by 0.35 eV on average, and was usually too narrow."}, "notes": ["The change that spin–orbit coupling makes to the gap is from HSE06 made self-consistent with it.", "The remaining notes are on the crystal's structure and ground state.", "r²SCAN puts Cu's and Ag's filled d levels too high, so such a compound's gap is typically 0.6 to 1.1 eV too narrow, and can close."], "values": {"band_gap_eV": 0.72, "gap_type": "direct", "valence_top_at": "Γ", "conduction_bottom_at": "Γ", "least_direct_gap_eV": 0.72, "band_gap_with_spin_orbit_eV": 0.68, "least_direct_gap_with_spin_orbit_eV": 0.68}, "measured": ["Measured on Cu2ZnSn(S0.25Se0.75)4 (alloy, kesterite, I-4): optical gap 1.1 eV (film, solar cell absorber, S/(S+Se) ratio by EDS, external quantum efficiency)."], "structure": {"cell": {"a": 7.919, "b": 7.966, "c": 6.894, "beta": 125.12}, "sites": [["Cu", "4b", 0, 0.2357, 0], ["Zn", "2a", -0.0032, 0, 0.4789], ["Sn", "2a", 0.4885, 0, 0.4852], ["Se", "2a", 0.615, 0, 0.2141], ["Se", "4b", 0.1282, 0.24, 0.7553], ["S", "2a", 0.1062, 0, 0.2249]], "relaxed_in": "r²SCAN", "starting_structure": "a calculated one from the Materials Project"}, "ground_state": {"method": "r²SCAN", "program": "dft", "energy_above_hull_meV_per_atom": 20, "band_gap_eV": 0.0, "band_gap_with_spin_orbit_eV": 0.0, "magnetic_order": "none"}, "notes_on_the_results": {"notes": ["The structure was relaxed as a metal's, since r²SCAN leaves it no gap."]}, "run_times": {"this_property": ["HSE06 single point with band energies, 4 runs (8 atoms): from 31 s (60 k-points, bands at 3 k-points) to 69 s (75 k-points, bands at 5 k-points) on 16 vCPUs (AMD EPYC), summing to 2.9 min.", "HSE06 single point, 2 runs (8 atoms): 53 s (75 k-points) and 62 s (60 k-points) on 16 vCPUs (AMD EPYC).", "HSE06+SOC single point (8 atoms, 60 k-points): 1.9 min on 16 vCPUs (AMD EPYC).", "HSE06+SOC single point with band energies (8 atoms, 60 k-points, bands at 5 k-points): 6.0 min on 16 vCPUs (AMD EPYC).", "Together these used 3.4 vCPU-hours."]}}